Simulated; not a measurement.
{"formula": "Zr2CrPd", "space_group": "P4/mmm", "property": "relaxed structure and formation energy", "method": {"name": "r²SCAN", "program": "dft", "known_error": "On magnetic metals in our tests, it missed measured formation enthalpies by 0.08 eV per atom and volumes by 2% on average. Its competing phases and elements may have used any of our builds. Put on one zero, their energies agreed within 0.13 meV per atom in nine of ten, but about one magnetic run in fifty ended in another state."}, "notes": ["A learned potential took the relaxation's first steps, and DFT finished it. No distortion of lower symmetry was looked for, except any that an order of spins or orbitals brings, so the crystal may be unstable against one.", "The hull is built from a list of measured and predicted phases of these elements, in the same method. Most of those were relaxed by a learned potential and then loosely by DFT, which in a few left the potential's cell as it was.", "In our tests the cohesive energies of 22 transition metals missed by 0.4 eV per atom on average, and a compound carries its elements' errors in proportion.", "The states at the Fermi level are averaged over about 0.1 eV.", "Our list of phases has no other structure of this formula, so none was compared.", "r²SCAN puts the magnetic metals Cr, Fe and Co too low in energy beside many of their compounds, so one that has been made can seem unstable, most of all where that element is among its competing phases. In our tests, the formation energies of CoSb, Co₂P, Zr₂Co, HfCo₂, FeGe, FeSi and Cr₃Si lay about 0.1 to 0.2 eV per atom above measured ones, but those of Pt's alloys with Cr or Fe (CrPt₃, FePt, FePt₃ and Fe₃Pt) lay about as far below.", "r²SCAN can give a metal moments that are too large, or that the real one lacks, and can choose the wrong order."], "structure": {"cell": {"a": 3.232, "c": 6.952}, "sites": [["Zr", "2g", 0, 0, 0.2431], ["Cr", "1c", 0.5, 0.5, 0], ["Pd", "1d", 0.5, 0.5, 0.5]], "relaxed_in": "r²SCAN", "before_relaxation": {"source": "a calculated one from the Alexandria database", "space_group": "P4/mmm", "cell": {"a": 3.267, "c": 6.695}, "sites": [["Zr", "2g", 0, 0, 0.2337], ["Cr", "1c", 0.5, 0.5, 0], ["Pd", "1d", 0.5, 0.5, 0.5]]}}, "values": {"formation_energy_eV_per_atom": -0.25, "energy_above_hull_meV_per_atom": 118, "cohesive_energy_eV_per_atom": 4.99, "band_gap_eV": 0.0, "states_at_fermi_level_per_eV_per_atom": 0.7, "unenhanced_sommerfeld_coefficient_mJ_per_K2_per_mol_of_atoms": 1.64, "density_g_per_cm3": 7.79, "volume_Å3_per_atom": 18.15, "magnetic_order": "ferromagnetic", "kind_of_order_is_decided_in_this_method": true, "net_moment_μB_per_formula_unit": 1.26, "dimensions_of_bonding": 3, "is_polar": false, "nearest_neighbours_Å": {"Zr–Cr": 2.84, "Zr–Pd": 2.9}, "neighbours": {"Zr": "4 Cr at 2.84 Å, 4 Pd at 2.90 Å and 6 Zr (4 at 3.23, 1 at 3.38 and 1 at 3.57 Å)", "Cr": "8 Zr at 2.84 Å and 4 Cr at 3.23 Å", "Pd": "8 Zr at 2.90 Å and 4 Pd at 3.23 Å"}, "shortest_distances_of_other_pairs_Å": {"Cr–Pd": 3.48}, "lowest_mixture_of_other_formulas": [{"formula": "Zr2Pd", "space_group": "I4/mmm", "share_of_atoms": 0.75, "formation_energy_eV_per_atom": -0.49, "structure_is_from": "the Materials Project"}, {"formula": "Cr", "share_of_atoms": 0.25}], "energy_above_that_mixture_meV_per_atom": 118}, "notes_on_the_results": {"notes": ["The formation energy is relative to ω-Zr (lower in r²SCAN than its usual form), antiferromagnetic bcc Cr and fcc Pd (ferromagnetic in r²SCAN, unlike the real metal; the moments lower that metal by about 10 meV per Pd atom)."]}, "run_times": {"relaxation_and_ground_state": ["The learned potential PET-OMat, first guess at the structure, which DFT may not use (4 atoms): 8 s on 4 vCPUs (AMD EPYC).", "r²SCAN single point, 9 runs: from 6 s (4 atoms, 576 k-points, light settings) to 74 s (16 atoms, 144 k-points, spin-polarised, light settings) on 4 vCPUs, summing to 4.2 min.", "r²SCAN single point, 4 runs (spin-polarised): from 13 s (8 atoms, 648 k-points) to 29 s (16 atoms, 324 k-points) on 16 vCPUs (AMD EPYC), summing to 70 s.", "r²SCAN relaxation, 2 runs (4 atoms, 512 k-points): 18 s (5 steps) and 26 s (spin-polarised, 8 steps) on 4 vCPUs (Intel Xeon).", "r²SCAN relaxation, 3 runs (spin-polarised, 7 steps): from 16 s to 24 s (both of those: 8 atoms, 256 k-points) on 16 vCPUs (AMD EPYC), summing to 57 s.", "r²SCAN single point (4 atoms, 576 k-points, spin-polarised, light settings): 25 s on 4 vCPUs (Intel Xeon).", "r²SCAN single point with band energies (4 atoms, 2,890 k-points, bands at 277 k-points, spin-polarised): 12 s on 16 vCPUs (Intel Xeon).", "Together these used 59 vCPU-minutes."]}}